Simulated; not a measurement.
{"formula": "Tl3Sc(AsO4)2", "space_group": "P-3m1", "property": "spin–orbit splittings at the band edges", "method": {"name": "r²SCAN with spin–orbit coupling", "program": "dft", "known_error": "In our tests on 11 semiconductors with no atom heavier than tellurium, r²SCAN's split-off energies were typically 5% under the measured ones (in Carrier and Wei, arXiv:cond-mat/0403409), while its gaps are usually too narrow, and its spin splittings have had only one test against measurement (Sakano et al., arXiv:1205.3005)."}, "notes": ["The bands, and so the gap, were made self-consistent with spin–orbit coupling, with no atom moved.", "The crystal has an inversion, which with time reversal keeps every level twofold, so no band's spins are split.", "Coordinates of k are in the reciprocal axes of the conventional cell.", "The remaining notes are on the crystal's structure and ground state.", "The gap in r²SCAN is typically 20 to 30% too narrow, by our tests.", "With spin–orbit coupling a gap in r²SCAN is usually too narrow, so it needn't be nearer the real one than the gap without."], "values": {"r²SCAN_gap_without_the_coupling_eV": 3.67, "r²SCAN_gap_with_the_coupling_eV": 3.5, "valence_top_at": "near k = (0.37, 0.25, 0.5)", "conduction_bottom_at": "L", "valence_spin_splitting_meV": 0, "valence_spin_splitting_coefficient_α_eV_Å": 0, "conduction_spin_splitting_meV": 0, "conduction_spin_splitting_coefficient_α_eV_Å": 0}, "structure": {"cell": {"a": 5.726, "c": 8.002}, "sites": [["Tl", "1a", 0, 0, 0], ["Tl", "2d", "1/3", "2/3", 0.2496], ["Sc", "1b", 0, 0, 0.5], ["As", "2d", "1/3", "2/3", 0.7228], ["O", "2d", "1/3", "2/3", 0.9307], ["O", "6i", 0.1718, 0.8282, 0.653]], "relaxed_in": "r²SCAN", "starting_structure": "a calculated one from the Alexandria database"}, "ground_state": {"method": "r²SCAN", "program": "dft", "energy_above_hull_meV_per_atom": 28, "magnetic_order": "none"}, "notes_on_the_results": {"notes": ["Without the coupling, neither edge is a threefold level that lies clear of the other bands, so no split-off energy is given."]}, "run_times": {"this_property": ["r²SCAN+SOC single point with band energies (14 atoms, 48 k-points, with a search for the band edges over many further k-points): 5 s on 16 vCPUs (AMD EPYC)."]}}